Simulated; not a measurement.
{"property": "local vibrational modes of a defect", "host": "bulk 2H-WSe₂", "formula": "WSe2", "defect": "N on a site of Se paired with a vacancy of Se", "symbol": "N_Se–v_Se", "charge": "-1", "space_group_of_the_host": "P6_3/mmc", "series": ["Local modes of N on a site of Se paired with another defect, in bulk 2H-WSe₂", "Local modes of N_Se–v_Se in bulk 2H-WSe₂, by charge", "Local modes of N_Se–v_Se(-1) across hosts"], "method": "Every value is calculated by DFT, and not measured, in the plane-wave PAW program VASP 6.6.1, and is in the meta-GGA r²SCAN unless it's under another method's name. The cell has 72 sites, on the measured lattice (Schutte et al., Journal of Solid State Chemistry, 1987, doi:10.1016/0022-4596(87)90057-0), with one mean-value k-point, a cutoff of 500 eV and the PAW files N_GW_new, Se_GW and W_sv_GW. Its charge has a uniform background, and its forces no correction for that. Each run began with a rough one in PBEsol, from neutral atoms, whose mismatch in charge can set off a BRMIX warning there. The form and spin that it starts from were the lowest at this charge in HSE06, in a search of many sites, shapes and spins in our DFT code, on an earlier build, in which this charge is stable for some Fermi levels. That leaves out states whose carrier spreads into the host's bands. Such a search misses a lower form in about 4% of cases. r²SCAN relaxed that start, and moved the light atom (N#1) by ±0.02 Å along three axes. The other force constants began as the perfect supercell's in r²SCAN, with guessed springs for new bonds. Those that a local mode needs were then calculated, by further moves along it, until at least 95% of it lay along calculated moves. That analysis is by our own code. To compare methods, the screened hybrid HSE06 and the GGAs PBEsol and RPBE were each set to relax the defect in that cell, and to move it there along the highest of those modes, up to three (only the highest of a degenerate set), allowing for a small change in their shape. All keep that one lattice. Each method's own would change its values. There is no dispersion term, spin–orbit coupling, temperature or zero-point expansion of the lattice.", "lab_check": "For modes of heavier atoms, r²SCAN passed a check against 45 measured lines in semiconductors, with none in an oxide. It found no mode for one. Its harmonic values of the rest were 2.0% off on average and 9% at worst, and its changes between defects in one host were 8% off, with the right sign in 269 of the 270 that were over 3%. HSE06 was about 2% off, and PBEsol and RPBE 3 to 4% too low. Over both H and heavier atoms, 45 isotope shifts were 4.6% off. Most of the measured lines were read in abstracts, reviews and tables, and no mode in a gap of the host's bands was among them.", "known_error": "In 95 defects in oxides, nitrides and other crystals with wide gaps, a cell of about twice this size changed local modes by 0.5% on average and 2.6% at most, but for one that relaxed otherwise. A 2×2×2 k-mesh changed those of about 120 defects by 0.2% on average and 3% at most. Harder PAW files at 950 eV changed 115 defects' modes by 0.5% on average and 7% at most. Moving every atom changed three defects' by at most 0.2%. A mode near a band's edge can count as local in one cell and not in another, and one can be missed if it's weakly localised, above all in a gap, or if it lies mostly on a displaced neighbour. Under 1,000 cm⁻¹ HSE06's values, which come from its forces, are now and then rough. ", "definitions": "A local mode here lies outside the perfect crystal's phonon bands (over 1% above their top, or in a gap and 2.5% clear of them), and has at least 30% of its kinetic energy on the light atoms and their neighbours. The defect's other atoms may have modes of their own, which are given apart, and only where they were calculated and lie over 2% above the bands. The point group is that of the atoms within about 3 Å of the defect, to 0.05 Å. Modes that it makes degenerate are given as one, at their mean, since the cell's shape and its k-points can split them, and can lower the point group too. Wavenumbers are harmonic unless they're called anharmonic, and are for each element's commonest isotope. Whether a mode shows in infrared absorption or Raman scattering isn't calculated. A light atom's force constants and own wavenumbers are with every other atom held, along its three principal axes, and aren't lines of a spectrum. Its quartiles are those of the wavenumbers among which its kinetic energy along that axis is shared once all atoms move. Inside the host's bands these are rough, since they rest mostly on the perfect crystal's force constants, and are no sharp lines. A small v is a vacancy.", "notes": ["In the search another spin lay within about 0.1 eV, so its spin is undecided."], "structure_in_r²SCAN": {"shape": "One N lies 0.72 Å from a 3-fold site of Se, with 3 W at 1.99 to 2.04 Å. A 3-fold site of Se is empty, 3.28 Å from the N.", "point_group": "C1", "atoms_Å": {"N#1": "0.000 0.000 0.000", "W#2": "-1.494 -0.815 -1.023", "W#3": "0.044 1.753 -0.980", "W#4": "1.578 -0.882 -0.944"}, "largest_force_left_eV/Å": 0.008}, "electrons_in_r²SCAN": {"net_spin_μB": 0, "least_gap_within_one_spin_at_the_k_point_eV": 1.17, "energies_of_other_net_spins_above_it_unrelaxed_eV": {"2 μB": 0.99}}, "top_of_the_host's_phonon_bands_in_r²SCAN": "313 cm⁻¹, from the force constants of a perfect cell of 120 sites. Those lack the long-range field of the longest longitudinal optical waves, which may lie higher, or in a gap. Without that field a gap among the optical bands can also close, and a mode in it then isn't listed.", "local_modes": [{"r²SCAN_wavenumber_cm⁻¹": 604, "degeneracy": 1, "lies": "93% above the host's phonon bands", "shares_of_its_kinetic_energy": {"N#1": 0.97, "W#3": 0.02}, "moves_for_a_longest_of_1": {"N#1": "-0.16 -0.95 0.28"}, "changes_of_bonds_with_those_moves": {"N#1–W#2": -0.38, "N#1–W#3": 1.01, "N#1–W#4": -0.16}, "direction_of_N#1's_move": "74° from the c axis", "isotopes_in_r²SCAN": [{"change": "¹⁵N in place of ¹⁴N at N#1", "wavenumber_cm⁻¹": 585, "shift_cm⁻¹": -19.8}], "by_method_cm⁻¹": {"r²SCAN": 604, "HSE06": 613, "PBEsol": 598, "RPBE": 584}, "methods'_range_as_%_of_their_mean": 4.7}, {"r²SCAN_wavenumber_cm⁻¹": 588, "degeneracy": 1, "lies": "88% above the host's phonon bands", "shares_of_its_kinetic_energy": {"N#1": 0.95, "W#2": 0.03}, "moves_for_a_longest_of_1": {"N#1": "0.38 0.21 0.90"}, "changes_of_bonds_with_those_moves": {"N#1–W#2": 0.88, "N#1–W#3": 0.27, "N#1–W#4": 0.23}, "direction_of_N#1's_move": "26° from the c axis", "isotopes_in_r²SCAN": [{"change": "¹⁵N in place of ¹⁴N at N#1", "wavenumber_cm⁻¹": 569, "shift_cm⁻¹": -18.9}], "by_method_cm⁻¹": {"r²SCAN": 588, "HSE06": 600, "PBEsol": 580, "RPBE": 564}, "methods'_range_as_%_of_their_mean": 6.1}, {"r²SCAN_wavenumber_cm⁻¹": 539, "degeneracy": 1, "lies": "72% above the host's phonon bands", "shares_of_its_kinetic_energy": {"N#1": 0.96}, "moves_for_a_longest_of_1": {"N#1": "-0.91 0.25 0.32"}, "changes_of_bonds_with_those_moves": {"N#1–W#2": -0.43, "N#1–W#4": 1.0}, "direction_of_N#1's_move": "71° from the c axis", "isotopes_in_r²SCAN": [{"change": "¹⁵N in place of ¹⁴N at N#1", "wavenumber_cm⁻¹": 522, "shift_cm⁻¹": -17.6}], "by_method_cm⁻¹": {"r²SCAN": 539, "HSE06": 542, "PBEsol": 536, "RPBE": 520}, "methods'_range_as_%_of_their_mean": 4.3}, {"r²SCAN_wavenumber_cm⁻¹": 168, "degeneracy": 1, "lies": "in the gap between the host's phonon bands, from 147 to 175 cm⁻¹", "motion": "It's mostly a motion of other atoms, with under a tenth of its kinetic energy on N#1.", "shares_of_its_kinetic_energy": {"W#2": 0.2, "W#3": 0.19, "W#4": 0.17}, "moves_for_a_longest_of_1": {"N#1": "-0.15 -0.06 -0.78", "W#2": "-0.75 -0.65 -0.13", "W#3": "0.00 0.97 -0.06", "W#4": "0.76 -0.54 -0.05"}, "changes_of_bonds_with_those_moves": {"N#1–W#2": 0.36, "N#1–W#3": 0.55, "N#1–W#4": 0.58}}], "light_atoms_in_r²SCAN": [{"atom": "N#1", "neighbours_Å": {"W#2": 1.986, "W#3": 2.009, "W#4": 2.039}, "principal_axes": [{"axis": "-0.19 -0.96 0.20", "force_constant_eV/Å²": 18.2, "own_wavenumber_cm⁻¹": 595, "quartiles_cm⁻¹": [600, 600, 600]}, {"axis": "0.38 0.11 0.92", "force_constant_eV/Å²": 17.0, "own_wavenumber_cm⁻¹": 575, "quartiles_cm⁻¹": [590, 590, 590]}, {"axis": "0.91 -0.25 -0.34", "force_constant_eV/Å²": 14.5, "own_wavenumber_cm⁻¹": 530, "quartiles_cm⁻¹": [540, 540, 540]}]}], "bonds_by_method_Å": {"mean from N#1 to W#2, W#3 and W#4": {"r²SCAN": 2.011, "HSE06": 2.003, "PBEsol": 2.009, "RPBE": 2.027}}, "host_crystal": {"primitive_cell_Å": ["3.2820 0.0000 0.0000", "-1.6410 2.8423 0.0000", "0.0000 0.0000 12.9600"], "supercell_matrices": {"72 sites": [[-2, 2, 0], [-4, -2, 0], [1, 0, 1]]}}, "run_times": ["r²SCAN relaxation, force constants and local modes, in VASP, in the small cell (71 atoms): 2,688 s on 16 vCPUs (Intel Xeon).", "HSE06 relaxation and displacements, in VASP, in the small cell (71 atoms): 6,435 s on 32 vCPUs (AMD EPYC).", "PBEsol relaxation and displacements, in VASP, in the small cell (71 atoms): 548 s on 16 vCPUs (AMD EPYC).", "RPBE relaxation and displacements, in VASP, in the small cell (71 atoms): 880 s on 16 vCPUs (AMD EPYC).", "r²SCAN single point at another spin, in VASP, in the small cell (71 atoms): 181 s on 32 vCPUs (Intel Xeon)."]}